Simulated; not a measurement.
{"formula": "K3VO4", "space_group": "I-42m", "property": "phonon spectrum", "method": {"name": "harmonic phonons by finite displacements in r²SCAN", "program": "Our DFT code for the forces and phonopy 4.13 for the interpolation, with our own scripts for the force constants and sums", "known_error": "In our tests of r²SCAN, 11 of 136 crystals with a measured structure had an imaginary mode, and in 7 crystals whose lowest mode was at 20i to 73i cm⁻¹, VASP's lay within 9 cm⁻¹ of it."}, "notes": ["The force constants are from frozen waves at 10 distinct wavevectors, on a superlattice that is at least 15 Å across.", "The LO–TO splitting is from Born charges and ε∞ found by perturbation theory in our DFT code with r²SCAN.", "The optical frequencies at Γ are without the shift of the longitudinal modes.", "The zone's boundary is listed only where a wave doubles the cell.", "The dispersion's lines are in the reciprocal axes of the conventional cell, and run from Γ up to the wave that doubles the primitive cell. A point with * is interpolated, which is least sure for the lowest branches, and can make a real mode imaginary. At ζ = 0 the longitudinal modes have their shift for that direction.", "A negative frequency is an imaginary one.", "Wavevectors q are in the reciprocal axes of the conventional cell.", "The remaining notes are on the crystal's structure and ground state.", "In a chromate or an alkali metal's vanadate, the gap in r²SCAN can be too wide, as four were by 15 to 23% in our tests."], "caution": "Some of these results are doubtful; see the notes after them.", "values": {"has_imaginary_modes": true, "most_imaginary_frequency_cm-1": -57, "most_imaginary_at": "q = (1/2, 1/2, 0)", "highest_frequency_cm-1": 861, "optical_frequencies_at_gamma_cm-1": [58, 58, 103, 137, 139, 139, 159, 159, 188, 202, 202, 221, 340, 359, 366, 381, 381, 782, 784, 784, 829], "highest_longitudinal_frequency_at_gamma_cm-1": 861, "frequencies_at_zone_boundary_cm-1": {"q = (1/2, 1/2, 0)": [-57, 37, 39, 50, 87, 108, 116, 126, 146, 153, 171, 189, 195, 212, 226, 324, 357, 379, 385, 403, 804, 807, 820, 831], "q = (0, 0, 1)": [-17, -17, 46, 58, 58, 80, 139, 139, 147, 147, 162, 163, 209, 209, 230, 355, 358, 380, 380, 380, 787, 787, 832, 856], "q = (1/2, 0, 1/2)": [26, 44, 61, 65, 106, 110, 118, 130, 149, 154, 166, 169, 205, 206, 232, 328, 359, 366, 385, 397, 791, 795, 831, 844]}, "dispersion_cm-1": {"(ζ, 0, 0)": {"ζ = 0": [0, 0, 0, 58, 61, 103, 137, 139, 150, 159, 172, 188, 202, 221, 234, 340, 359, 366, 381, 383, 782, 784, 829, 861], "ζ = 1/4*": [-6, 26, 54, 67, 80, 103, 135, 141, 143, 146, 165, 186, 204, 227, 228, 335, 358, 366, 384, 385, 783, 791, 830, 856], "ζ = 1/2": [-18, 44, 68, 85, 105, 117, 123, 125, 128, 146, 159, 177, 205, 217, 231, 329, 358, 369, 386, 391, 783, 811, 830, 840], "ζ = 7/12*": [-22, 47, 72, 86, 98, 108, 122, 123, 130, 152, 160, 173, 206, 215, 231, 331, 358, 371, 386, 391, 784, 821, 829, 833], "ζ = 3/4*": [11, 42, 66, 69, 80, 86, 124, 132, 141, 146, 164, 173, 207, 209, 230, 342, 356, 374, 385, 387, 786, 809, 832, 840], "ζ = 1": [-17, -17, 46, 58, 58, 80, 139, 139, 147, 147, 162, 163, 209, 209, 230, 355, 358, 380, 380, 380, 787, 787, 832, 856]}, "(ζ, ζ, 0)": {"ζ = 0": [0, 0, 0, 58, 61, 103, 137, 139, 150, 159, 172, 188, 202, 221, 234, 340, 359, 366, 381, 383, 782, 784, 829, 861], "ζ = 1/8*": [24, 27, 45, 47, 76, 105, 130, 138, 151, 152, 165, 188, 203, 225, 230, 337, 360, 364, 384, 384, 783, 787, 829, 859], "ζ = 1/4": [-17, 46, 54, 64, 94, 108, 127, 130, 132, 151, 161, 188, 206, 221, 228, 331, 361, 366, 385, 392, 786, 795, 830, 849], "ζ = 3/8*": [-49, 51, 53, 67, 84, 102, 120, 122, 148, 152, 158, 192, 206, 210, 227, 326, 358, 374, 386, 400, 795, 803, 829, 835], "ζ = 1/2": [-57, 37, 39, 50, 87, 108, 116, 126, 146, 153, 171, 189, 195, 212, 226, 324, 357, 379, 385, 403, 804, 807, 820, 831]}, "(0, 0, ζ)": {"ζ = 0": [0, 0, 0, 58, 58, 115, 137, 139, 139, 159, 159, 202, 202, 221, 235, 340, 360, 366, 381, 381, 784, 784, 829, 859], "ζ = 1/4*": [17, 17, 34, 55, 55, 115, 126, 138, 138, 158, 158, 203, 203, 223, 229, 343, 359, 368, 381, 381, 785, 785, 830, 858], "ζ = 1/2": [25, 25, 51, 51, 63, 98, 120, 137, 137, 155, 155, 205, 205, 213, 227, 349, 358, 373, 380, 380, 786, 786, 830, 857], "ζ = 3/4*": [10, 10, 55, 55, 65, 77, 136, 137, 137, 150, 150, 190, 208, 208, 229, 354, 357, 378, 380, 380, 787, 787, 831, 856], "ζ = 1": [-17, -17, 46, 58, 58, 80, 139, 139, 147, 147, 162, 163, 209, 209, 230, 355, 358, 380, 380, 380, 787, 787, 832, 856]}}, "density_of_states": {"bin_width_cm-1": 50, "percent_of_modes": [6, 12, 19, 10, 12, 0, 4, 17, 0, 0, 0, 0, 0, 0, 0, 6, 10, 1], "percent_imaginary": 2.9}, "mean_frequency_cm-1": null, "zero_point_energy_meV_per_atom": null, "vibrational_entropy_J_per_K_mol_atoms": null, "isochoric_heat_capacity_J_per_K_mol_atoms": null}, "structure": {"cell": {"a": 5.596, "c": 10.262}, "sites": [["K", "2a", 0, 0, 0], ["K", "4d", 0, 0.5, 0.25], ["V", "2b", 0, 0, 0.5], ["O", "8i", 0.1787, 0.1787, 0.4045]], "relaxed_in": "r²SCAN", "starting_structure": "a calculated one from the Materials Project"}, "ground_state": {"method": "r²SCAN", "program": "our DFT code", "energy_above_hull_meV_per_atom": 71, "magnetic_order": "none"}, "notes_on_the_results": {"notes": ["There are imaginary modes at 7 of the 10 wavevectors that were calculated. The lowest calculated mode is 57i cm⁻¹ at q = (1/2, 1/2, 0). It has 54% of its kinetic energy on K and 46% on O. O moves furthest. So the crystal would distort at 0 K, unless zero-point motion prevents it. Heat can make such a structure stable, which harmonic phonons can't show.", "The sums over the modes don't count as values, since they need every mode to be real. With every imaginary mode, which is 2.9% of all, taken as a real one of the same size, the sums over the zone give a mean frequency of 292 cm⁻¹, a zero-point energy of 54.3 meV per atom, and at 298 K an entropy of 29.8 and a heat capacity of 20.3 J/(K·mol of atoms). The lowest gap in the spectrum runs from 235 to 324 cm⁻¹.", "The remaining notes are on the crystal's structure and ground state.", "The crystal's relaxation moved far from the starting structure.", "The crystal lies 71 meV per atom above another structure of this formula, one built by analogy with a form of K₃PO₄, in space group Pnma.", "Another structure of this formula, one from the Materials Project in space group P2_13, lies 55 meV per atom below the crystal."]}, "run_times": {"this_property": ["Our DFT code, r²SCAN single point, 35 runs: from 6 s (8 atoms, 4×4×4 k-mesh) to 21 s (16 atoms, 32 k-points) on 4 vCPUs (AMD EPYC), summing to 9.4 min.", "Our DFT code, r²SCAN single point, 43 runs (32 atoms, 16 k-points): 9 to 15 s each on 16 vCPUs (AMD EPYC), summing to 8.3 min.", "Our DFT code, r²SCAN DFPT permittivity and Born charges with their ground state (8 atoms, 75 k-points, further k-points of its own for the field's response): 13 s on 4 vCPUs (AMD EPYC).", "phonopy, phonon spectrum and thermal properties from given force constants (8 atoms): 4 s on 4 vCPUs (AMD EPYC).", "phonopy, phonon density of states from given force constants (8 atoms): 3 s on 4 vCPUs (AMD EPYC).", "phonopy, phonon dispersion from given force constants (8 atoms): 2 s on 4 vCPUs (AMD EPYC).", "Together these used 2.9 vCPU-hours."]}}